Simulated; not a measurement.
{"formula": "Ca3LaZn4", "space_group": "P4/mmm", "property": "plasma frequency and Fermi velocity", "method": {"name": "r²SCAN", "program": "The DFT code and BoltzTraP2 26.3.1", "known_error": "In our tests on 28 metals, its plasma frequencies missed the measured ones by 13% in the median and were mostly too high, most of all in the magnets Fe and FeSn, at 1.7 and 2.6 times the measured."}, "notes": ["BoltzTraP2 interpolated the bands from 275 irreducible k-points. The sums over the Fermi surface are at 300 K, without spin–orbit coupling. The plasma frequency is Drude's, unscreened. All electrons are taken to have one mean free path λ, which isn't calculated. Correlations that make electrons heavier are left out."], "values": {"plasma_frequency_eV": 3.83, "rms_fermi_velocity_1e5_m_per_s": 5.37, "resistivity_times_mean_free_path_1e-16_ohm_m2": 19.2, "lowest_plasma_frequency_eV": 3.32, "highest_plasma_frequency_eV": 4.06, "resistivity_times_mean_free_path_along_best_axis_1e-16_ohm_m2": 17.9, "resistivity_times_mean_free_path_along_worst_axis_1e-16_ohm_m2": 22.4}, "structure": {"cell": {"a": 5.237, "c": 7.28}, "sites": [["Ca", "1a", 0, 0, 0], ["Ca", "1b", 0, 0, 0.5], ["Ca", "1c", 0.5, 0.5, 0], ["La", "1d", 0.5, 0.5, 0.5], ["Zn", "4i", 0, 0.5, 0.2513]], "relaxed_in": "r²SCAN", "starting_structure": "a calculated one from the Alexandria database"}, "ground_state": {"method": "r²SCAN", "program": "dft", "energy_above_hull_meV_per_atom": 14, "magnetic_order": "none"}, "notes_on_the_results": {"notes": ["The plasma frequency is 4.06 eV in the ab plane and 3.32 along c, with a root mean square of 3.83. On their own k-mesh, these sums have 0.49 states per eV and atom at the Fermi level.", "The resistivity times λ is 17.9 × 10⁻¹⁶ Ω m² in the ab plane and 22.4 along c, with a harmonic mean of 19.2."]}, "run_times": {"this_property": ["r²SCAN single point with band energies, 2 runs (8 atoms, 216 k-points): 16 s (bands at 50 k-points) and 21 s (bands at 105 k-points) on 4 vCPUs (AMD EPYC).", "r²SCAN single point with band energies, 3 runs (8 atoms, 216 k-points): from 9 s (bands at 320 k-points) to 10 s (bands at 275 k-points) on 16 vCPUs (AMD EPYC), summing to 28 s.", "BoltzTraP2, band interpolation and Boltzmann transport, 3 runs (8 atoms, 7 bands): from 3 s (50 irreducible k-points) to 5 s (275 irreducible k-points) on 4 vCPUs (AMD EPYC), summing to 12 s.", "Together these used 11 vCPU-minutes."]}}